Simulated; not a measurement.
{"formula": "LaCoGa4", "space_group": "Pmma", "property": "plasma frequency and Fermi velocity", "method": {"name": "r²SCAN", "program": "The DFT code and BoltzTraP2 26.3.1", "known_error": "In our tests on 28 metals, its plasma frequencies missed the measured ones by 13% in the median and were mostly too high, most of all in the magnets Fe and FeSn, at 1.7 and 2.6 times the measured."}, "notes": ["BoltzTraP2 interpolated the bands from 1092 irreducible k-points. The sums over the Fermi surface are at 300 K, without spin–orbit coupling. The plasma frequency is Drude's, unscreened. All electrons are taken to have one mean free path λ, which isn't calculated. Correlations that make electrons heavier are left out.", "The remaining notes are on the crystal's structure and ground state.", "r²SCAN puts the magnetic metals Cr, Fe and Co too low in energy beside many of their compounds, so one that has been made can seem unstable, most of all where that element is among its competing phases."], "structure": {"cell": {"a": 7.562, "b": 4.046, "c": 7.009}, "sites": [["La", "2e", 0.25, 0, 0.3846], ["Co", "2e", 0.25, 0, 0.8177], ["Ga", "2a", 0, 0, 0], ["Ga", "2f", 0.25, 0.5, 0.0483], ["Ga", "4j", 0.0711, 0.5, 0.7061]], "relaxed_in": "r²SCAN", "starting_structure": "a calculated one from the Alexandria database"}, "values": {"plasma_frequency_eV": 2.22, "rms_fermi_velocity_1e5_m_per_s": 3.8, "resistivity_times_mean_free_path_1e-16_ohm_m2": 41.8, "lowest_plasma_frequency_eV": 1.84, "highest_plasma_frequency_eV": 2.61, "resistivity_times_mean_free_path_along_best_axis_1e-16_ohm_m2": 29.2, "resistivity_times_mean_free_path_along_worst_axis_1e-16_ohm_m2": 65.3}, "ground_state": {"method": "r²SCAN", "program": "dft", "energy_above_hull_meV_per_atom": 42, "magnetic_order": "none"}, "notes_on_the_results": {"notes": ["The plasma frequency is 2.61 eV along c, 2.16 along b and 1.84 along a, with a root mean square of 2.22. On their own k-mesh, these sums have 0.23 states per eV and atom at the Fermi level.", "The resistivity times λ is 29.2 × 10⁻¹⁶ Ω m² along c, 45.0 along b and 65.3 along a, with a harmonic mean of 41.8."]}, "run_times": {"this_property": ["r²SCAN single point with band energies, 7 runs (12 atoms, 224 k-points): from 20 s (bands at 180 k-points) to 60 s (bands at 1,092 k-points) on 16 vCPUs (Intel Xeon), summing to 4.0 min.", "BoltzTraP2, band interpolation and Boltzmann transport, 4 runs (12 atoms, 8 bands): from 3 s (72 irreducible k-points) to 16 s (1,092 irreducible k-points) on 4 vCPUs (AMD EPYC), summing to 26 s.", "Together these used 67 vCPU-minutes."]}}